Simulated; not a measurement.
{"formula": "SrRu2GeN", "space_group": "Cmcm", "property": "Bader charges", "method": {"name": "r²SCAN, with Bader's analysis of the density", "program": "our DFT code", "known_error": "In our tests on over 100 crystals, our DFT code's and VASP's mean charges of an element differed by 0.01 e in the median, and by about 0.3 e at most, in perchlorates, where our DFT code's match a calculation with all the electrons."}, "notes": ["A Bader charge is not an oxidation state: in a salt it's usually smaller, and in an alloy it also counts how the atoms share the space.", "Our own script averages the atoms' charges, and gives any maximum of the density on a bond between two like atoms of a non-metal or metalloid to those atoms.", "Electrons between the atoms, as in an electride, count as an atom's unless the density has a maximum there."], "values": {"mean_charges_e": {"Sr": 1.4, "Ru": -0.04, "Ge": -0.13, "N": -1.19}, "mean_basin_volumes_Å3": {"Sr": 16.3, "Ru": 18.0, "Ge": 16.5, "N": 12.5}}, "structure": {"cell": {"a": 3.957, "b": 11.209, "c": 7.323}, "sites": [["Sr", "4c", 0, 0.4531, 0.25], ["Ru", "8f", 0, 0.1611, 0.0547], ["Ge", "4c", 0, 0.7297, 0.25], ["N", "4a", 0, 0, 0]], "relaxed_in": "r²SCAN", "starting_structure": "a calculated one from the Alexandria database"}, "ground_state": {"method": "r²SCAN", "program": "our DFT code", "energy_above_hull_meV_per_atom": 0, "magnetic_order": "none"}, "run_times": {"this_property": ["Our DFT code, r²SCAN single point with Bader charges (10 atoms, 540 k-points): 33 s on 4 vCPUs (AMD EPYC)."]}}